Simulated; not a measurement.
{"formula": "BaPt6Ga12", "space_group": "R-3m", "property": "Bader charges", "method": {"name": "r²SCAN, with Bader's analysis of the density", "program": "our DFT code", "known_error": "In our tests on over 100 crystals, our DFT code's and VASP's mean charges of an element differed by 0.01 e in the median, and by about 0.3 e at most, in perchlorates, where our DFT code's match a calculation with all the electrons."}, "notes": ["Sites are numbered by element in the order of the structure's list, and are given only where an element's atoms differ by 0.05 e or more.", "A Bader charge is not an oxidation state: in a salt it's usually smaller, and in an alloy it also counts how the atoms share the space.", "Our own script averages the atoms' charges, and gives any maximum of the density on a bond between two like atoms of a non-metal or metalloid to those atoms.", "Electrons between the atoms, as in an electride, count as an atom's unless the density has a maximum there.", "The values leave out spin–orbit coupling."], "structure": {"cell": {"a": 11.396, "c": 8.876}, "sites": [["Ba", "3a", 0, 0, 0], ["Pt", "18h", 0.1432, 0.8568, 0.5765], ["Ga", "18g", 0.3876, 0, 0.5], ["Ga", "18h", 0.0862, 0.9138, 0.321]], "relaxed_in": "r²SCAN", "starting_structure": "a calculated one from the Alexandria database"}, "values": {"mean_charges_e": {"Ba": 1.26, "Pt": -1.17, "Ga": 0.48}, "charges_of_unlike_sites_e": {"Ga1": 0.58, "Ga2": 0.38}, "mean_basin_volumes_Å3": {"Ba": 25.9, "Pt": 22.1, "Ga": 14.5}}, "ground_state": {"method": "r²SCAN", "program": "our DFT code", "energy_above_hull_meV_per_atom": 39, "magnetic_order": "none"}, "run_times": {"this_property": ["Our DFT code, r²SCAN single point with Bader charges (19 atoms, 7×7×7 k-mesh): 37 s on 16 vCPUs (Intel Xeon)."]}}